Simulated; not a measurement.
{"formula": "NaLi2PuCl6", "space_group": "R3", "property": "effective masses", "method": {"name": "r²SCAN without spin–orbit coupling or phonons, as the bare bands' conductivity masses, averaged over each edge's carriers at 300 K", "program": "The DFT code and BoltzTraP2 26.3.1"}, "notes": ["A carrier's mass is the harmonic mean over directions.", "The distance to the next band is the least at one k-point, among the states within 0.1 eV of the edge.", "The masses are averaged over magnetic domains.", "A density-of-states mass is that of one band with both spins which would hold as many carriers.", "The moments are held in their order, which a real crystal may have lost at 300 K. Another order, even of nearly the same energy, can halve or double a heavy mass.", "Values are capped at 50 mₑ. A heavier mass is only rough, and the interpolation's noise can make it far too light.", "In reality an actinide's 5f bands are much changed by spin–orbit coupling and by correlation, which are left out, so the figures for any edge that is made of them are only a rough guide.", "Coordinates of k are in the reciprocal axes of the conventional cell.", "The remaining notes are on the crystal's structure and ground state.", "A partly filled 5f shell has several states in r²SCAN, and a calculation can end in one that is up to 0.1 eV per atom above the lowest, with another gap and another ranking of the magnetic orders.", "r²SCAN puts the filled 5f levels of plutonium too high and the empty ones too low, so the real gap may be much wider than r²SCAN's, as it was by 1.5 to 2 eV in our tests of three dioxides.", "With spin–orbit coupling a gap in r²SCAN is usually too narrow, so it needn't be nearer the real one than the gap without.", "r²SCAN can choose the wrong magnetic order, or give one to a crystal that really has none."], "caution": "Some of these results are doubtful; see the notes after them.", "structure": {"cell": {"a": 6.711, "c": 18.218}, "sites": [["Na", "3a", 0, 0, 0], ["Li", "3a", 0, 0, 0.2026], ["Li", "3a", 0, 0, 0.7063], ["Pu", "3a", 0, 0, 0.5058], ["Cl", "9b", 0.0349, 0.3422, 0.7721], ["Cl", "9b", 0.0456, 0.7031, 0.2712]], "relaxed_in": "r²SCAN", "starting_structure": "a calculated one from the Alexandria database"}, "values": {"electron_mass_mₑ": "over 50", "electron_masses_by_direction_mₑ": {"in the ab plane": "over 50", "along c": "over 50"}, "electron_density_of_states_mass_mₑ": 27, "effective_density_of_conduction_states_at_300_K_per_cm3": 3.4e+21, "conduction_bottom_at": "near k = (0.37, −0.29, 0.45)", "distance_to_the_next_conduction_band_of_its_spin_eV": 0.02, "distance_to_the_conduction_bottom_of_the_other_spin_eV": 1.65, "hole_mass_mₑ": "over 50", "hole_masses_by_direction_mₑ": {"in the ab plane": "over 50", "along c": "over 50"}, "hole_density_of_states_mass_mₑ": 27, "effective_density_of_valence_states_at_300_K_per_cm3": 3.5e+21, "valence_top_at": "zone-boundary point k = (0, 0.5, 1)", "distance_to_the_next_valence_band_of_its_spin_eV": 0.22, "distance_to_the_valence_top_of_the_other_spin_eV": 2.4}, "ground_state": {"method": "r²SCAN", "program": "dft", "energy_above_hull_meV_per_atom": 26, "magnetic_order": "ferromagnetic", "kind_of_order_is_decided_in_this_method": false}, "notes_on_the_results": {"notes": ["The conduction band comes within 0.02 eV of its bottom at the zone-boundary point k = (0, 0.5, 1) too.", "Electrons, whose edge lies at a point near k = (0.37, −0.29, 0.45): 270 mₑ in the ab plane and 440 along c, with a harmonic mean of 310. Their band comes within 0.02 eV of that edge at the zone-boundary point k = (0, 0.5, 1), where the gap counts as direct. Their density-of-states mass, that of one band with both spins which would hold as many carriers as all their valleys do, is 26.5 mₑ. At the edge's own wavevector, the next band of its spin lies 0.05 eV higher. Among the states within 0.1 eV of the edge, that vertical distance falls to about 0.02 eV. The other spin's edge lies about 1.65 eV higher.", "Holes, whose edge lies at the zone-boundary point k = (0, 0.5, 1): 1600 mₑ in the ab plane and 14000 along c, with a harmonic mean of 2200. Their density-of-states mass, that of one band with both spins which would hold as many carriers as all their valleys do, is 27.1 mₑ. At the edge's own wavevector, the next band of its spin lies 0.22 eV lower. Among the states within 0.1 eV of the edge, that vertical distance is no smaller. The other spin's edge lies about 2.40 eV lower.", "HSE06 puts the conduction bottom at zone-boundary point k = (0.5, 0, 0.5), so the electrons' masses may differ from these.", "HSE06 puts the valence top at zone-boundary point k = (0.5, 0, 0.5), so the holes' masses may differ from these.", "The gap of these bands, 1.14 eV, is well under HSE06's, 3.75, so their edges may be other states than the real ones, or have other shapes.", "The remaining notes are on the crystal's structure and ground state.", "The ground state's moments on plutonium are the spins alone, without the orbital moments that spin–orbit coupling brings. The real moments on plutonium, and their order, may be quite different, or they may vanish.", "The magnetic order is undecided, since the lowest states are too close to rank with confidence.", "A distortion to a lower symmetry strains the crystal by up to 0.2% and shifts atoms by up to 0.05 Å, which is averaged out in the structure that is given."], "on_the_method": {"known_error": "We have no test on magnets or on bands as narrow as its electrons' and holes', whose masses depend strongly on the functional, and whose real carriers often hop as small polarons."}}, "run_times": {"this_property": ["r²SCAN single point with band energies, 5 runs (10 atoms, 180 k-points, spin-polarised): from 2.5 min (bands at 1 k-point) to 4.6 min (bands at 320 k-points) on 16 vCPUs (Intel Xeon), summing to 17 min.", "BoltzTraP2, band interpolation and Boltzmann transport (10 atoms, 5 bands, 112 irreducible k-points): 4 s on 4 vCPUs (Intel Xeon).", "Together these used 4.5 vCPU-hours."]}}